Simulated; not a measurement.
{"formula": "CsLiSeO4", "space_group": "P31c", "property": "spin–orbit splittings at the band edges", "method": {"name": "r²SCAN with spin–orbit coupling", "program": "dft", "known_error": "In our tests on 11 semiconductors with no atom heavier than tellurium, r²SCAN's split-off energies were typically 5% under the measured ones (in Carrier and Wei, arXiv:cond-mat/0403409), while its gaps are usually too narrow, and its spin splittings have had only one test against measurement (Sakano et al., arXiv:1205.3005)."}, "notes": ["The bands, and so the gap, were made self-consistent with spin–orbit coupling, with no atom moved.", "The remaining notes are on the crystal's structure and ground state.", "The gap in r²SCAN is typically 20 to 30% too narrow, by our tests."], "values": {"r²SCAN_gap_without_the_coupling_eV": 4.89, "r²SCAN_gap_with_the_coupling_eV": 4.88, "valence_top_at": "Γ", "conduction_bottom_at": "Γ", "valence_spin_splitting_meV": 0, "valence_spin_splitting_coefficient_α_eV_Å": "under 0.05", "conduction_spin_splitting_meV": 0, "conduction_spin_splitting_coefficient_α_eV_Å": "under 0.05"}, "structure": {"cell": {"a": 5.565, "c": 9.365}, "sites": [["Cs", "2a", 0, 0, 0], ["Li", "2b", "1/3", "2/3", 0.1808], ["Se", "2b", "1/3", "2/3", 0.7941], ["O", "2b", "1/3", "2/3", 0.9697], ["O", "6c", 0.0347, 0.411, 0.7374]], "relaxed_in": "r²SCAN", "starting_structure": "a calculated one, made by putting other elements into a structure from the Materials Project or the Crystallography Open Database and relaxing it with the learned potential PET-OMat"}, "ground_state": {"method": "r²SCAN", "program": "dft", "energy_above_hull_meV_per_atom": 0, "magnetic_order": "none"}, "notes_on_the_results": {"notes": ["Without the coupling, neither edge is a threefold level that lies clear of the other bands, so no split-off energy is given.", "Spins at the valence edge: the band's two branches lie within 1 meV of each other. Near Γ they have no splitting that is linear in k, or one with a coefficient under 0.05 eV Å.", "Spins at the conduction edge: the band's two branches lie within 1 meV of each other. Near Γ they have no splitting that is linear in k, or one with a coefficient under 0.05 eV Å."]}, "run_times": {"this_property": ["r²SCAN+SOC single point with band energies (14 atoms, 48 k-points, with a search for the band edges over many further k-points): 27 s on 16 vCPUs (Intel Xeon)."]}}